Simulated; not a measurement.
{"formula": "Cs2Th(AsO4)2", "space_group": "I4_1/amd", "property": "dielectric response", "method": {"name": "r²SCAN perturbation theory, at 0 K", "program": "dft", "known_error": "In our tests against measurements, in r²SCAN, electronic permittivities of main-group and closed-shell compounds were typically 4% too high (65 crystals)."}, "notes": ["The indices and the reflectance, at normal incidence, hold well below the gap and above the vibrations, and the polarisability is by Clausius and Mossotti's relation. A single permittivity is a mean over directions, and the single index and the reflectance follow from the mean electronic permittivity. The principal indices are listed lowest first, and the birefringence is their spread.", "Tensors have x along a and y in the plane of a and b, and a Born tensor is that of the atom at its site's listed position, with a row for each direction of the field. An element's sites are numbered in the structure's order.", "The listed frequencies are harmonic, at Γ and transverse, with each degenerate set given once, and a negative one is imaginary. Stability away from Γ wasn't calculated.", "The values leave out spin–orbit coupling.", "The remaining notes are on the crystal's structure and ground state.", "The gap in r²SCAN is typically 20 to 30% too narrow, by our tests."], "caution": "Some of these results are doubtful; see the notes after them.", "values": {"static_permittivity": null, "electronic_permittivity": 2.91, "ionic_permittivity": null, "refractive_index": 1.71, "principal_refractive_indices": [1.7, 1.7, 1.719], "birefringence": 0.019, "reflectance_below_the_gap": 0.068, "electronic_polarisability_Å3_per_formula_unit": 23.4, "static_permittivity_tensor": null, "electronic_permittivity_tensor": [[2.89, 0, 0], [0, 2.89, 0], [0, 0, 2.95]], "born_charges_e": [{"site": "Cs", "mean": 1.37, "tensor": [[1.81, 0, 0], [0, 1.29, 0.26], [0, 0.25, 1.03]]}, {"site": "Th", "mean": 5.58, "tensor": [[5.41, 0, 0], [0, 5.41, 0], [0, 0, 5.91]]}, {"site": "As", "mean": 3.52, "tensor": [[4.14, 0, 0], [0, 2.51, 0], [0, 0, 3.9]]}, {"site": "O1", "mean": -2.06, "tensor": [[-0.95, 0, 0], [0, -3.48, 0.81], [0, 1.01, -1.76]]}, {"site": "O2", "mean": -1.78, "tensor": [[-1.27, 0, 0], [0, -1.87, 0.11], [0, 0.04, -2.18]]}], "infrared_active_frequencies_cm-1": [-18, 27, 49, 71, 101, 107, 167, 173, 180, 199, 345, 360, 384, 422, 780, 815, 819, 847], "permittivity_that_each_adds": null, "other_optical_frequencies_cm-1": [18, 30, 36, 49, 84, 100, 107, 117, 119, 122, 129, 138, 153, 176, 182, 186, 200, 265, 273, 299, 315, 345, 352, 377, 385, 410, 435, 466, 468, 783, 818, 826, 839, 841, 855, 862, 915], "highest_polar_longitudinal_frequency_cm-1": 880}, "structure": {"origin_choice": 2, "cell": {"a": 7.367, "c": 18.557}, "sites": [["Cs", "8c", 0, 0, 0], ["Th", "4b", 0, 0.25, 0.375], ["As", "8e", 0, 0.25, 0.1995], ["O", "16h", 0, 0.0663, 0.605], ["O", "16h", 0, 0.0729, 0.2573]], "relaxed_in": "r²SCAN", "starting_structure": "a measured one from the Crystallography Open Database"}, "ground_state": {"method": "r²SCAN", "program": "dft", "energy_above_hull_meV_per_atom": 0, "magnetic_order": "none"}, "notes_on_the_results": {"notes": ["The static permittivity is too unsure to count as a result. A polar vibration, at 18i cm⁻¹, is too near zero to tell whether the crystal would distort, since for such a vibration a real frequency under 20 cm⁻¹ can't be told from an imaginary one. From the electrons and the real vibrations alone, the static permittivity would be 9.02 in the plane of a and b and 19.2 along c, with a mean of 12.4.", "The lowest optical vibration's kinetic energy is 100% Cs, and the highest one's 84% O and 16% As.", "The structure's symmetry forbids piezoelectricity."]}, "run_times": {"this_property": ["r²SCAN DFPT Γ-point phonons, permittivity and Born charges with their ground state (26 atoms, 3×3×3 k-mesh, further k-points of its own for the field's response): 60 s on 16 vCPUs (AMD EPYC)."]}}